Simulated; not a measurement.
{"formula": "Sr2Hf3O8", "space_group": "C2/m", "property": "point defect", "of": {"defect": "Nb on Hf's site", "site": ["Hf", "4h", 0, 0.2629, 0.5]}, "method": {"name": "r²SCAN supercell at one k-point, searched from several starting structures in PBEsol, relaxed in VASP, given its energies by single points in our DFT code, corrected for its size, and set against HSE06's band edges", "program": "VASP 6.6.1 for the supercells' structures, with our DFT code for their energies, our DFT code for the band edges and the permittivity, and pydefect 0.10.1 for the correction", "known_error": "Twenty donors' levels were 0.15 eV from measured ones on average, but the seven deeper than 0.1 eV were 0.4 off and the worst 1.4; formation energies were 0.5 eV off for Schottky and Frenkel pairs, nearly all in halides, and a like calculation of neutral oxygen vacancies was 0.8 eV off. All those tests but the oxygen vacancies' had VASP's energies for the supercells, and not our DFT code's. The cells weren't relaxed again in our DFT code, which would usually change the energies only slightly. A capture's relaxation and emission peak are more sensitive to that."}, "notes": ["Where Nb has a partly filled d or f shell, its levels are less sure, since r²SCAN misplaces such a shell.", "The remaining notes are on the crystal's structure and ground state.", "The gap in r²SCAN is typically 20 to 30% too narrow, by our tests."], "caution": "Some of these results are doubtful; see the notes after them.", "values": {"host_band_gap_eV": 5.95, "stable_charges": [1, 0, -1, -2], "transition_levels": [{"charges": "+1/0", "above_valence_band_eV": 4.22, "below_conduction_band_eV": 1.73}, {"charges": "0/-1", "above_valence_band_eV": 4.89, "below_conduction_band_eV": 1.06}, {"charges": "-1/-2", "above_valence_band_eV": 5.54, "below_conduction_band_eV": 0.42}], "formation_energy_with_fermi_level_at_valence_band_top_eV": {"+1": -3.8, "0": 0.42, "-1": 5.31, "-2": 10.85, "-3": 16.94}, "formation_energy_with_fermi_level_in_mid_gap_eV": -0.82, "growth_for_these_energies": {"favours_the_defect": "most", "chemical_potentials_from_elements_at_0_K_eV": {"Nb": -0.59, "Hf": -3.27}, "in_equilibrium_with": ["the phases into which the crystal would decompose, in its place", "solid HfO₂ from the Materials Project", "solid SrHfO₃ from the Materials Project", "solid Sr₅Nb₅O₁₇ from the Materials Project", "solid SrNb₂O₄ from the Materials Project"]}, "unpaired_electrons": {"+1": 0, "0": 1, "-1": 2, "-2": 3}, "capture_of_a_carrier": {"charge_before": 0, "captures": "hole", "zero_phonon_line_eV": 4.22, "relaxation_energy_eV": 1.24, "mean_phonon_energy_meV": 67, "huang_rhys_factor": 18.4, "classical_barrier_to_nonradiative_capture_eV": 1.79, "emission_peak_if_radiative_eV": 2.98, "emission_width_at_300_K_eV": 0.73}}, "structure": {"cell": {"a": 11.859, "b": 6.515, "c": 5.451, "beta": 110.71}, "sites": [["Sr", "4i", 0.2798, 0, 0.8409], ["Hf", "2a", 0, 0, 0], ["Hf", "4h", 0, 0.2629, 0.5], ["O", "4i", 0.0961, 0, 0.4071], ["O", "4i", 0.3969, 0, 0.5445], ["O", "8j", 0.1027, 0.2169, 0.8912]], "relaxed_in": "r²SCAN", "starting_structure": "a calculated one from the Alexandria database"}, "ground_state": {"method": "r²SCAN", "program": "our DFT code", "energy_above_hull_meV_per_atom": 69, "magnetic_order": "none"}, "notes_on_the_results": {"notes": ["Charges from +1 to −3 were calculated, in a supercell of 65 atoms whose images lie 9.9 Å apart. There, at one mean-value k-point, away from Γ, VASP relaxed 24 defect structures with PBEsol, and then, with r²SCAN, the best at each charge that the defect held. A relaxation stops, often at its first step in the second functional, once it is predicted to gain under 4 meV more in the first or 8 meV in the second, and that gain is counted. One that runs out of steps may have up to 50 meV left. The size correction (after Kumagai and Oba) uses a static permittivity of 9.4 to 17.6 by axis. Of two sites it is on the one that is lowest at a charge of +1, by 0.09 eV in PBEsol. Its other charges were started only there, and on another site its levels may differ.", "Aligned by the mean electrostatic potential, HSE06's valence-band top lies 0.73 eV below r²SCAN's, and its conduction-band bottom 0.37 eV above r²SCAN's, whose gap is 4.86 eV with the supercell's settings. These values leave out spin–orbit coupling, which hardly changes the ground state's gap. Unless it is said below, a deep level stays put while those edges move, so its depth changes by that edge's shift.", "The formation energies and levels are from single points in our DFT code with r²SCAN, at the same k-point, on the structures that VASP relaxed: the perfect cell's and the defect's at charges of +1, 0, −1, −2 and −3. The elements' energies are our DFT code's too, as the chemical potentials are. The structures, the spins, the orbitals that decide which states count and the relaxation that follows a capture are VASP's. So are r²SCAN's own gap and band edges above, and the energy by which the perfect crystal traps a carrier, which therefore compares only roughly with the energies here.", "At a charge of +1, it has 6 O at 1.95 to 2.18 Å, where Hf had 6 O at 2.04 to 2.21 Å. At a charge of 0, with one unpaired electron and 83% of the atoms' spin on one Nb, it has 6 O at 2.00 to 2.30 Å, where Hf had 6 O at 2.04 to 2.21 Å. At a charge of −1, with two unpaired electrons and 86% of the atoms' spin on one Nb, it has 6 O at 2.12 to 2.33 Å, where Hf had 6 O at 2.04 to 2.21 Å. At a charge of −2, with three unpaired electrons and 84% of the atoms' spin on one Nb, it has 6 O at 2.25 to 2.35 Å, where Hf had 6 O at 2.04 to 2.21 Å.", "These energies put the crystal 69 meV per atom above its competing phases of other formulas, so it is taken as level with them, which narrows the chemical potentials' range or fixes them.", "At a charge of 0 the defect can capture a hole from the valence-band top, which frees 4.22 eV. The atoms then move, by 1.9 amu^½ Å in mass-weighted distance, and give 1.24 eV to phonons, so the emission peaks at 2.98 eV. Of that relaxation, 0.43 eV is the correction for the cell's size, mostly for the ions' polarisation beyond it. The motion and its forces are only those within the cell. By the forces that set off that motion, the phonons' mean energy is 67 meV, and so the Huang–Rhys factor is 18. That makes the band 0.68 eV wide at half its height in the cold, and 0.73 eV at 300 K. The two states' parabolas cross 1.8 eV up, which is the classical barrier to capture without light. Any error in HSE06's gap passes into these energies. Stiff modes rule the phonons' mean energy, so the Huang–Rhys factor is a lower bound. This isn't the light of a transition within Nb's own d or f shells, which wasn't calculated. The hole is taken from its band's edge, though by this method it first traps itself in this crystal, by 0.79 eV, which would lower the zero-phonon line by as much. In our tests in GaN, this method's emission peaks were 0.15 to 0.9 eV too low.", "O₂ is taken as no richer than at 1000 K and 1 bar, and all else is at 0 K. With the Fermi level less than 3.80 eV above the valence-band top, or less than 0.64 eV below the conduction-band bottom, its energy is below zero, so it would form until it had pushed the Fermi level back. No growth is in equilibrium with so unstable a crystal. Its own atoms' chemical potentials are on average 0.07 eV higher than those that are used, and one element's may be many times that, which would shift the formation energies, but not the levels.", "By this method, the last electron at a charge of −2 is bound hardly more deeply, if at all, than one that traps itself in the perfect crystal, which gains 0.34 eV with its self-interaction avoided. So it may belong or pass to the host, and that charge may not be stable. Each charge's spin was chosen at a k-point that splits degenerate levels, and in PBEsol unless another came close there, so a higher one may be the true one. Only the nearest neighbours are listed, so longer bonds may be left out. HSE06 often makes so wide a gap too narrow, by a few tenths of an eV or, in the widest, by over 2 eV, so levels may lie further from one edge or both than is given, and one just inside the true gap may be missed. The edges' error also passes into the formation energies of charged states, and of those with a shallow or localised carrier."]}, "run_times": {"this_property": ["Our DFT code, r²SCAN single point, 7 runs: from 8 s (13 atoms, 48 k-points) to 2.2 min (65 atoms, 1 k-point, spin-polarised, charged cell) on 4 vCPUs, summing to 7.1 min.", "Our DFT code, HSE06 single point with band energies (13 atoms, 30 k-points, bands at 5 k-points): 40 s on 16 vCPUs (AMD EPYC).", "Our DFT code, r²SCAN single point with band energies (13 atoms, 135 k-points, bands at 4 k-points): 20 s on 4 vCPUs (Intel Xeon 6975P-C).", "Our DFT code, r²SCAN DFPT Γ-point phonons, permittivity and Born charges with their ground state (13 atoms, 48 k-points, further k-points of its own for the field's response): 5 s on one H100 GPU.", "pydefect, finite-size charge corrections, 28 runs: 2 to 3 s each on 4 vCPUs (AMD EPYC), summing to 73 s.", "Its runs, timed or not, include those on the perfect crystal, and any on an element, but not those behind its hull of competing phases."]}}